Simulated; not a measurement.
{"formula": "Pb2MnBr6", "space_group": "C2/m", "property": "effective masses", "method": {"name": "r²SCAN+U+rVV10 without spin–orbit coupling or phonons, as the bare bands' conductivity masses, averaged over each edge's carriers at 300 K", "program": "The DFT code and BoltzTraP2 26.3.1"}, "notes": ["A carrier's mass is the harmonic mean over directions.", "The distance to the next band is the least at one k-point, among the states within 0.1 eV of the edge.", "Spin–orbit coupling on its heavy atoms can change the masses markedly.", "The moments are held in their order, which a real crystal may have lost at 300 K. Another order, even of nearly the same energy, can halve or double a heavy mass.", "These masses can depend strongly on the U, and with the same U two codes differed by a quarter in one of our tests. Real carriers in such a crystal may hop as small polarons, which are left out.", "The remaining notes are on the crystal's structure and ground state.", "In our tests on five chlorides and bromides, the gap in r²SCAN with a U was up to 1.5 eV too narrow.", "With spin–orbit coupling a gap in r²SCAN+U+rVV10 is usually too narrow, so it needn't be nearer the real one than the gap without.", "r²SCAN+U+rVV10 can choose the wrong magnetic order, or give one to a crystal that really has none."], "caution": "Some of these results are doubtful; see the notes after them.", "values": {"electron_mass_mₑ": 0.68, "electron_masses_by_direction_mₑ": {"along b": 0.36, "at 24° from c": 0.97, "at 4° from [10−1]": 1.6}, "electron_mass_within_layers_mₑ": 0.53, "electron_density_of_states_mass_mₑ": 0.82, "effective_density_of_conduction_states_at_300_K_per_cm3": 1.8e+19, "distance_to_the_next_conduction_band_of_its_spin_eV": 0.31, "hole_mass_mₑ": 5.0, "hole_masses_by_direction_mₑ": {"along b": 2.4, "along c": 9.5, "normal to the bc plane": 14}, "hole_mass_within_layers_mₑ": 3.9, "hole_density_of_states_mass_mₑ": 7.0, "effective_density_of_valence_states_at_300_K_per_cm3": 4.6e+20, "distance_to_the_next_valence_band_of_its_spin_eV": 0.0}, "structure": {"cell": {"a": 15.149, "b": 4.09, "c": 8.66, "beta": 88.72}, "sites": [["Pb", "4i", 0.3793, 0, 0.6072], ["Mn", "2a", 0, 0, 0], ["Br", "4i", -0.0359, 0, 0.3054], ["Br", "4i", 0.2506, 0, 0.3156], ["Br", "4i", 0.3839, 0, 0.9528]], "relaxed_in": "r²SCAN+U+rVV10 (U = 1.7 eV on Mn)", "starting_structure": "a calculated one from the Alexandria database"}, "ground_state": {"method": "r²SCAN+U+rVV10", "program": "dft", "energy_above_hull_meV_per_atom": 23, "magnetic_order": "antiferromagnetic"}, "notes_on_the_results": {"notes": ["The magnetic cell is twice as large as the crystal's primitive cell. That folds the bands, so the next band can be the same one, brought from another wavevector.", "The remaining notes are on the crystal's structure and ground state.", "The crystal's relaxation moved far from the starting structure."], "on_the_method": {"known_error": "We have no test on magnets or on bands as narrow as its holes', whose masses depend strongly on the functional and the U, and whose real carriers often hop as small polarons."}}, "run_times": {"this_property": ["r²SCAN+U+rVV10 single point with band energies, 5 runs (18 atoms, 81 k-points, spin-polarised): from 31 s (bands at 36 k-points) to 2.8 min (bands at 320 k-points) on 16 vCPUs (Intel Xeon), summing to 7.9 min.", "BoltzTraP2, band interpolation and Boltzmann transport (18 atoms, 18 bands, 520 irreducible k-points): 8 s on 4 vCPUs (AMD EPYC).", "Together these used 2.1 vCPU-hours."]}}